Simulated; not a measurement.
{"formula": "SrNiN3", "space_group": "C2/m", "property": "infrared spectrum", "method": {"name": "r²SCAN, from the harmonic vibrations at Γ and the Born charges", "program": "dft", "known_error": "In our tests of r²SCAN on 200 measured infrared and Raman lines of 41 crystals, half of the frequencies were within 1.6% and nine in ten within 7%, soft ones worst, but no intensity was compared with a measurement."}, "notes": ["By symmetry, the optical modes are 10Ag + 5Bg, seen in Raman spectra alone; and 4Au + 8Bu, seen in infrared spectra alone.", "Only a few kinds of bond are examined in naming a mode's motion, so it may also stretch others.", "The lines are at their harmonic, transverse frequencies. Stability away from Γ wasn't calculated. Intensities are areas, averaged over directions and for a mole of the formula as it's written. A relative one has the largest as 100, and is null where symmetry forbids the line. Brackets give the direction of the field that is absorbed. Only the main shares of the kinetic energy are given."], "structure": {"cell": {"a": 11.387, "b": 4.079, "c": 7.509, "beta": 103.59}, "sites": [["Sr", "4i", 0.1753, 0, 0.3049], ["Ni", "4i", 0.4617, 0, 0.3515], ["N", "4i", 0.3531, 0, 0.9717], ["N", "4i", 0.375, 0, 0.5314], ["N", "4i", 0.3955, 0, 0.1268]], "relaxed_in": "r²SCAN", "starting_structure": "a calculated one from the Alexandria database"}, "values": {"infrared_active_lines": 12, "strongest_line_cm-1": 1902, "its_intensity_km_per_mol": 6242, "total_intensity_km_per_mol": 7433, "highest_polar_longitudinal_frequency_cm-1": 1995, "lines": [{"frequency_cm-1": 87, "symmetry": "Bg", "relative_intensity": null, "raman_active": true, "kinetic_energy": "Ni 63%, N 37%"}, {"frequency_cm-1": 103, "symmetry": "Au (∥ b)", "relative_intensity": 0, "raman_active": false, "kinetic_energy": "N 86%", "motion": "shifts N₂ groups"}, {"frequency_cm-1": 107, "symmetry": "Bg", "relative_intensity": null, "raman_active": true, "kinetic_energy": "Sr 79%, N 16%"}, {"frequency_cm-1": 107, "symmetry": "Ag", "relative_intensity": null, "raman_active": true, "kinetic_energy": "Sr 95%"}, {"frequency_cm-1": 115, "symmetry": "Bu (⊥ b)", "relative_intensity": 0, "raman_active": false, "kinetic_energy": "N 85%", "motion": "shifts N₂ groups"}, {"frequency_cm-1": 145, "symmetry": "Au (∥ b)", "relative_intensity": 0, "raman_active": false, "kinetic_energy": "Ni 56%, Sr 36%"}, {"frequency_cm-1": 149, "symmetry": "Bg", "relative_intensity": null, "raman_active": true, "kinetic_energy": "N 70%, Ni 18%"}, {"frequency_cm-1": 151, "symmetry": "Bu (⊥ b)", "relative_intensity": 2, "raman_active": false, "kinetic_energy": "Sr 52%, Ni 32%, N 16%"}, {"frequency_cm-1": 154, "symmetry": "Ag", "relative_intensity": null, "raman_active": true, "kinetic_energy": "Ni 68%, Sr 20%"}, {"frequency_cm-1": 167, "symmetry": "Ag", "relative_intensity": null, "raman_active": true, "kinetic_energy": "Sr 75%"}, {"frequency_cm-1": 172, "symmetry": "Ag", "relative_intensity": null, "raman_active": true, "kinetic_energy": "N 82%", "motion": "shifts N₂ groups"}, {"frequency_cm-1": 187, "symmetry": "Bu (⊥ b)", "relative_intensity": 2, "raman_active": false, "kinetic_energy": "Ni 47%, Sr 39%"}, {"frequency_cm-1": 290, "symmetry": "Ag", "relative_intensity": null, "raman_active": true, "kinetic_energy": "N 62%, Ni 38%"}, {"frequency_cm-1": 299, "symmetry": "Bg", "relative_intensity": null, "raman_active": true, "kinetic_energy": "N 92%"}, {"frequency_cm-1": 344, "symmetry": "Ag", "relative_intensity": null, "raman_active": true, "kinetic_energy": "N 81%, Ni 18%", "motion": "turns N₂ groups"}, {"frequency_cm-1": 369, "symmetry": "Au (∥ b)", "relative_intensity": 3, "raman_active": false, "kinetic_energy": "N 94%"}, {"frequency_cm-1": 453, "symmetry": "Bg", "relative_intensity": null, "raman_active": true, "kinetic_energy": "N 85%", "motion": "turns N₂ groups"}, {"frequency_cm-1": 454, "symmetry": "Au (∥ b)", "relative_intensity": 0, "raman_active": false, "kinetic_energy": "N 90%", "motion": "turns N₂ groups"}, {"frequency_cm-1": 487, "symmetry": "Bu (⊥ b)", "relative_intensity": 4, "raman_active": false, "kinetic_energy": "N 100%", "motion": "turns N₂ groups"}, {"frequency_cm-1": 505, "symmetry": "Bu (⊥ b)", "relative_intensity": 2, "raman_active": false, "kinetic_energy": "N 97%", "motion": "stretches Ni–N"}, {"frequency_cm-1": 512, "symmetry": "Ag", "relative_intensity": null, "raman_active": true, "kinetic_energy": "N 92%", "motion": "stretches Ni–N"}, {"frequency_cm-1": 617, "symmetry": "Ag", "relative_intensity": null, "raman_active": true, "kinetic_energy": "N 64%, Ni 36%", "motion": "stretches Ni–N"}, {"frequency_cm-1": 623, "symmetry": "Bu (⊥ b)", "relative_intensity": 0, "raman_active": false, "kinetic_energy": "N 64%, Ni 36%", "motion": "shifts N₂ groups"}, {"frequency_cm-1": 631, "symmetry": "Bu (⊥ b)", "relative_intensity": 5, "raman_active": false, "kinetic_energy": "N 80%, Ni 20%", "motion": "stretches Ni–N"}, {"frequency_cm-1": 726, "symmetry": "Ag", "relative_intensity": null, "raman_active": true, "kinetic_energy": "N 90%", "motion": "stretches Ni–N"}, {"frequency_cm-1": 1902, "symmetry": "Bu (⊥ b)", "relative_intensity": 100, "raman_active": false, "kinetic_energy": "N 100%", "motion": "stretches N–N"}, {"frequency_cm-1": 2011, "symmetry": "Ag", "relative_intensity": null, "raman_active": true, "kinetic_energy": "N 100%", "motion": "stretches N–N"}]}, "ground_state": {"method": "r²SCAN", "program": "dft", "energy_above_hull_meV_per_atom": 58, "magnetic_order": "none"}, "notes_on_the_results": {"notes": ["The Born charges, as means over directions and each element's atoms, are 2.60 for Sr, −0.69 for Ni and −0.64 for N. A line's dipole needn't follow from the mean Born charges, since their principal values run from −1.84 to 0.26 for Ni and from −6.47 to 6.89 for N.", "The remaining notes are on the crystal's structure and ground state.", "At its size, the gap in r²SCAN is typically 20 to 40% too narrow, by our tests, and can be under half the real one."]}, "run_times": {"this_property": ["r²SCAN DFPT Γ-point phonons, permittivity and Born charges with their ground state (10 atoms, 225 k-points, further k-points of its own for the field's response): 36 s on 16 vCPUs (AMD EPYC)."]}}